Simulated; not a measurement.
{"formula": "DyPdGa2", "space_group": "Cmcm", "property": "surface energy and work function", "of": {"face": "(0 1 0)", "termination": "Dy, with 2 Ga at 0.38 Å beneath it as cut"}, "method": {"name": "r²SCAN on a slab", "program": "our DFT code", "known_error": "In our r²SCAN tests, work functions were 0.2 eV too low on average and up to 0.7 (37 faces of 16 crystals), and five elements' mean surface energies within 21% of measurement; compounds' are untested."}, "notes": ["The surface stress is rough: in our test on one face of a metal, it went from 0.8 to 1.9 N/m with the mesh and the thickness.", "The cut breaks 27.7 Dy–Ga (3.35 Å), 6.9 Dy–Pd (2.92 Å) and 6.9 Ga–Ga (2.65 Å) bonds per nm², for the two new faces together.", "The slab is bare and stoichiometric. A learned potential (PET-OMat) chose its cut and starting positions, from which r²SCAN relaxed it. A reconstruction may have been missed, and no other thickness was tried.", "The remaining notes are on the crystal's structure and ground state.", "Dy is calculated as trivalent, with its 4f electrons held in the core, so their moment and levels are left out. Its PAW file is pslibrary's, regenerated with an added f projector that was set by agreement with VASP."], "values": {"surface_energy_J_per_m2": 1.24, "work_function_eV": 3.47, "tensile_surface_stress_averaged_over_directions_N_per_m": 0.9, "outer_atoms_move_out_from_slab_middle_A": {"Dy": -0.12}}, "structure": {"cell": {"a": 4.407, "b": 10.066, "c": 6.561}, "sites": [["Dy", "4c", 0, 0.0895, 0.25], ["Pd", "4c", 0, 0.7996, 0.25], ["Ga", "8f", 0, 0.3731, 0.0545]], "relaxed_in": "r²SCAN", "starting_structure": "a calculated one from the Materials Project", "slab": {"atoms": 24, "thickness_A": 15.1, "surface_cell": {"a": 4.41, "b": 6.56, "gamma": 90.0}}}, "ground_state": {"method": "r²SCAN", "program": "our DFT code", "energy_above_hull_meV_per_atom": 0, "magnetic_order_without_4f_moments": "none"}, "run_times": {"this_property": ["The learned potential PET-OMat, first guess at the structure, which DFT may not use (8 atoms): 8 s on 4 vCPUs (AMD EPYC).", "The learned potential PET-OMat, screening and relaxations of candidate slabs, 3 runs (at most 112 atoms): from 36 s (1 face) to 4.5 min (13 faces) on 16 vCPUs (AMD EPYC), summing to 5.8 min.", "Our DFT code, r²SCAN relaxation in a fixed cell, 3 runs (cell with vacuum): from 24 s (16 atoms, 81 k-points, 5 steps) to 40 s (24 atoms, 54 k-points, 6 steps) on 16 vCPUs (AMD EPYC), summing to 97 s.", "Our DFT code, r²SCAN single point, 6 runs: from 14 s (8 atoms, 1,521 k-points) to 39 s (24 atoms, 90 k-points, cell with vacuum) on 16 vCPUs (AMD EPYC), summing to 2.3 min.", "Together these used 2.6 vCPU-hours.", "These runs were for 3 cuts of its faces together."]}}